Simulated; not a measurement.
{"subject": "A step of wet etching: the In–O bond of In(OH)₂(H₂O)–OZn(OH)(H₂O)₂, attacked in water by oxalic acid, with 3 further water molecules", "context": "The cluster is a free molecule that stands for one site of an oxide of In, Ga, Zn or Sn, such as IGZO or ITO, with no lattice to hold it. A metal starts with at most four neighbours here, fewer than it has in many solids, and so may react far more easily than its film. Its levels include its uptake of water, which is taken to be fast, so they aren't like for like with a nonmetal's. It can take up only the case's own few waters, which it shares with any second metal, so it may still have too few. The etchant is met in oxalic acid. Clusters and etchants are crossed systematically, so this needn't be a workable etch, and one step's rate isn't a film's etch rate.", "cluster_smiles": "[OH][Zn](<-[OH2])(<-[OH2])[O:2][In:1]([OH])([OH])<-[OH2]", "etchant_smiles": "[OH:3]C(=O)C(O)=O", "numbered_atoms": "1 is the centre, 2 leaves it, and 3 or an atom like it attacks. Protons on N, O, S and halogens are free to move, so the names are of the starting forms.", "total_charge": 0, "method": {"search": "A learned potential (OrbMol-v2), with a correction for the solvent that we fitted to DFT, searched at random for the complexes, intermediates and saddles, with protons passing directly or by way of the other molecules. It kept only paths on which the named etchant breaks the named bond, though a water may bind the centre too, and which leave the cluster's other bonds whole. So an attack by another of the molecules, on another bond or on a capping group may be faster. It also left out structures with a further bridge to a metal, which can be much lower. Most of that search ran on a quicker network that we taught to copy the potential, which then refined the lowest. A second search tried more of the waters on each metal, and other ways of sharing them and their protons, at the minima and saddles of the likelier paths, and a third did so again at those that then seemed to decide the barrier. DFT converged those that seemed clearly lower, and ωB97M-V chose among them. B3LYP-D4 binds each of a metal's ligands about 10 kJ/mol more weakly than ωB97M-V. That, and its liking for H₃O⁺, were then allowed for in choosing those forms, the paths and the side wells. All structures are closed shells, so no path by way of radicals, or of the solid's own electrons and holes, was searched.", "structures_and_vibrations": "B3LYP-D4 in PySCF, in a C-PCM continuum of water with SMD's radii (but at least 2 Å for metals), then converged the lowest candidates, followed each saddle downhill to both its ends by relaxations in short steps, and gave the vibrations, by differences of its forces. Its basis is def2-SVP on H to F, and def2-TZVP on heavier atoms without the main groups' f functions, with diffuse functions on N, chalcogens and halogens. Every structure, vibration and energy here is from DFT or beyond. ", "energies": "Final energies are single points by PySCF, in the def2-TZVPD basis with density fitting, in SMD's continuum of water at 25 °C, with SMD18's radii for Br and I and at least 2 Å for each metal. Elements past Kr have def2's scalar-relativistic core potentials, and there is no other relativity, no spin–orbit coupling and no counterpoise correction. The second continuum is C-PCM, with 1.2 times the van der Waals radii (1.32 Å for H, and at least 2.4 Å for metals) and no surface tensions. The values in a vacuum are on the same structures. There most ions with two or more negative charges don't bind their last electrons, which only the basis holds in. CCSD(T) is a composite estimate of its basis limit in a vacuum, with ωB97M-V's solvation energy added: Hartree–Fock in quadruple zeta, MP2's correlation extrapolated from triple and quadruple zeta (both by PySCF), and Psi4's DLPNO-CCSD(T) less its local MP2 in triple zeta, with its normal cut-offs, but for a tight one on pairs and looser ones on triples. The bases are jun-cc-pV(n+d)Z for H, B to F and Al to Cl, cc-pwCVnZ for the d block, and aug-cc-pwCVnZ less its highest diffuse shell for the heavier p block, with core potentials from Cu on. The d block's outer cores and the heavier p block's d shells are correlated, and other cores are frozen. On 14 small reactions of ours, the local approximation was 0.014 eV (0.6% of their mean size) from canonical CCSD(T) on average, and at most 0.04 eV (3%), and bound every complex a little too weakly.", "charges_and_bond_orders": "Charges, Wiberg's bond orders (both in intrinsic atomic orbitals) and frontier levels are ωB97M-V's in SMD. Atoms are numbered by their lines in that point's own structure, and angles are in degrees.", "free_energies": "A free energy adds to each method's energy the zero-point and thermal terms of a rigid rotor and harmonic oscillator, with Grimme's free-rotor entropy for soft modes, at 1 mol/L. Each state is the lowest arrangement that was found for it, with no symmetry number or entropy of conformers, so values are for one bond. Changes of conformer and of hydrogen bonds, the moves of protons away from an intermediate's centre or within the reactants' and products' complexes, and a metal's uptake of water are all taken to be fast.", "barriers_and_rates": "The barrier is the largest rise in free energy along the path, from the separate reactants, their complex, or any intermediate that is reached before that rise's top. B3LYP-D4, with estimated thermal terms, judges which minima off the path are so reached. But where such a minimum seemed deep enough to raise the barrier, and its way in lay within about 30 kJ/mol of that top, ωB97M-V at 25 °C settles it for all methods. Every method's barrier is along the path that is lowest by ωB97M-V, which needn't be its own lowest. Rates are Eyring's, with no tunnelling or recrossing. The continuum is that of pure water at 25 °C at every temperature, which is a rough stand-in for a hot or concentrated bath, and its own entropy is counted in the energy. Bringing molecules together costs a gas's entropy here, so a barrier from the separate reactants probably grows too fast with temperature, by roughly 15 kJ/mol in 100 K, and these rates give no reliable activation energy."}, "known_errors": "These calculations missed their check against measurements, in every method. On 31 measured rates of molecules in water, ωB97M-V's barriers are 13 kJ/mol (17%) off on average, which is over a hundredfold in rate. It orders 49 of 53 clearly different pairs of molecules' rates rightly, but its differences are about as far off as the measured ones are large. Against 19 etch rates of Si, Ge and their compounds, each taken as one site's barrier, it's 27 kJ/mol (30%) off, and orders only 16 of 21 clear pairs rightly, so it doesn't predict selectivities. Its 22 activation energies are 30 kJ/mol (51%) too low on average. No molecule tested an oxidation, fluoride's attack on Si, or any bond of Si or Ge but Si–O, and nothing tested HfO₂, ZrO₂, a low-k film or any III–V compound but AlN. For metals, ωB97M-V's barriers are 15 kJ/mol (29%) too low on average for eight exchanges on dissolved Al and Ga. Against nine etch rates of metals' oxides they are 44 (54%) too low, and order only 8 of 14 clear pairs rightly. In our own tests, three new searches in place of the one, with an earlier and less thorough way of following them up, moved 102 barriers by 4 kJ/mol (6%) on average, 13 of them by over 10, and by at most 26. Converging and vibrating the structures again in a triple-zeta basis on every atom moved 21 smaller cases' barriers by 1.2 kJ/mol (1.4%) on average, and by at most 4. The forces leave out the grid's response. Adding it, on a finer grid, moved 34 structures' free energies by 0.3 kJ/mol on average (0.4% of a typical barrier), and by at most 3.", "separate_reactants": {"about": "The zero of every level is the cluster alone at 1 mol/L, and the etchant together with its waters at 1 mol/L, each in the continuum. The cluster's form has OH(In) and OH(In)(Zn) in place of the named form's O(In)(Zn) and OH₂(In), since none was found that is clearly lower by ωB97M-V. Its metal has taken up no more water there, so the other levels include any that it then binds.", "cluster": {"centre": "In6", "centre's_charge": 1.64, "centre's_neighbours": [{"atoms": "In6–O5", "group": "OH(Zn), which leaves", "length_ang": 2.133, "bond_order": 0.43, "charge": -1.03, "hydrogen_bonds_accepted": 0}, {"atoms": "In6–O7", "group": "OH", "length_ang": 2.042, "bond_order": 0.64, "charge": -0.98, "hydrogen_bonds_accepted": 0, "angle_from_the_leaving_atom": 115}, {"atoms": "In6–O8", "group": "OH", "length_ang": 2.083, "bond_order": 0.52, "charge": -0.94, "hydrogen_bonds_accepted": 1, "angle_from_the_leaving_atom": 101}, {"atoms": "In6–O9", "group": "OH", "length_ang": 2.084, "bond_order": 0.51, "charge": -0.94, "hydrogen_bonds_accepted": 1, "angle_from_the_leaving_atom": 93}], "highest_filled_eV": -10.295, "lowest_empty_eV": 0.027}, "etchant_with_its_waters": {"molecules": "C₂H₂O₄ + 3 H₂O", "highest_filled_eV": -10.812, "imaginary_modes_counted_as_real_per_cm": ["71i"]}}, "mechanism": "binding first: the metal takes a new group, beside its waters or in place of one, and the bond breaks afterwards", "lowest_path_found": [{"point": "the reactants' complex", "molecules": "InZnH₁₅O₉²⁺ + C₂O₄²⁻ + H₂O", "free_energy_at_25_C_kJ_per_mol": {"ωB97M-V": -73.7, "PBE0-D3(BJ)": -70.7, "r²SCAN-D4": -84.1, "LC-ωPBE-D3(BJ)": -70.3}, "energy_without_thermal_terms_by_ωB97M-V_kJ_per_mol": -155.2, "centre": "In6", "centre's_charge": 1.59, "centre's_neighbours": [{"atoms": "In6–O5", "group": "OH(Zn), which leaves", "length_ang": 2.12, "bond_order": 0.45, "charge": -1.01, "hydrogen_bonds_accepted": 0}, {"atoms": "In6–O7", "group": "OH", "length_ang": 2.081, "bond_order": 0.53, "charge": -0.94, "hydrogen_bonds_accepted": 1, "angle_from_the_leaving_atom": 179}, {"atoms": "In6–O8", "group": "OH₂", "length_ang": 2.232, "bond_order": 0.32, "charge": -0.76, "hydrogen_bonds_accepted": 0, "angle_from_the_leaving_atom": 86}, {"atoms": "In6–O9", "group": "OH₂", "length_ang": 2.294, "bond_order": 0.26, "charge": -0.71, "hydrogen_bonds_accepted": 0, "angle_from_the_leaving_atom": 88}, {"atoms": "In6–O17", "group": "OH₂", "length_ang": 2.257, "bond_order": 0.3, "charge": -0.76, "hydrogen_bonds_accepted": 0, "angle_from_the_leaving_atom": 87}, {"atoms": "In6–O18", "group": "OH₂", "length_ang": 2.251, "bond_order": 0.29, "charge": -0.74, "hydrogen_bonds_accepted": 0, "angle_from_the_leaving_atom": 91}]}, {"point": "saddle 1", "what": "Between the two ends of its descents, In6–O12 forms.", "unstable_mode_per_cm": "70i", "that_mode_mostly_changes": ["In6–O12"], "free_energy_at_25_C_kJ_per_mol": {"ωB97M-V": -73.0, "PBE0-D3(BJ)": -54.1, "r²SCAN-D4": -76.4, "LC-ωPBE-D3(BJ)": -57.2, "ωB97M-V in C-PCM": -75.7}, "energy_without_thermal_terms_by_ωB97M-V_kJ_per_mol": -149.3, "centre": "In6", "centre's_charge": 1.56, "centre's_neighbours": [{"atoms": "In6–O5", "group": "OH(Zn), which leaves", "length_ang": 2.12, "bond_order": 0.45, "charge": -1.0, "hydrogen_bonds_accepted": 0}, {"atoms": "In6–O7", "group": "OH", "length_ang": 2.122, "bond_order": 0.46, "charge": -0.92, "hydrogen_bonds_accepted": 2, "angle_from_the_leaving_atom": 91}, {"atoms": "In6–O8", "group": "OH", "length_ang": 2.079, "bond_order": 0.57, "charge": -1.01, "hydrogen_bonds_accepted": 0, "angle_from_the_leaving_atom": 112}, {"atoms": "In6–O9", "group": "OH₂", "length_ang": 2.246, "bond_order": 0.3, "charge": -0.75, "hydrogen_bonds_accepted": 0, "angle_from_the_leaving_atom": 89}, {"atoms": "In6–O12", "group": "O(C)", "length_ang": 2.621, "bond_order": 0.15, "charge": -0.65, "hydrogen_bonds_accepted": 1, "angle_from_the_leaving_atom": 81}, {"atoms": "In6–O18", "group": "OH₂", "length_ang": 2.294, "bond_order": 0.25, "charge": -0.72, "hydrogen_bonds_accepted": 0, "angle_from_the_leaving_atom": 147}]}, {"point": "intermediate 1", "what": "an intermediate with the bond whole, and a new group other than water on the metal", "molecules": "InZnC₂H₁₇O₁₄", "free_energy_at_25_C_kJ_per_mol": {"ωB97M-V": -100.1, "PBE0-D3(BJ)": -76.7, "r²SCAN-D4": -101.5, "LC-ωPBE-D3(BJ)": -82.5, "ωB97M-V in C-PCM": -105.8}, "energy_without_thermal_terms_by_ωB97M-V_kJ_per_mol": -169.5, "centre": "In6", "centre's_charge": 1.53, "centre's_neighbours": [{"atoms": "In6–O5", "group": "OH(Zn), which leaves", "length_ang": 2.14, "bond_order": 0.42, "charge": -1.01, "hydrogen_bonds_accepted": 0}, {"atoms": "In6–O7", "group": "OH", "length_ang": 2.132, "bond_order": 0.43, "charge": -0.92, "hydrogen_bonds_accepted": 2, "angle_from_the_leaving_atom": 89}, {"atoms": "In6–O8", "group": "OH", "length_ang": 2.08, "bond_order": 0.56, "charge": -1.01, "hydrogen_bonds_accepted": 0, "angle_from_the_leaving_atom": 171}, {"atoms": "In6–O9", "group": "OH₂", "length_ang": 2.336, "bond_order": 0.23, "charge": -0.72, "hydrogen_bonds_accepted": 0, "angle_from_the_leaving_atom": 83}, {"atoms": "In6–O12", "group": "O(C)", "length_ang": 2.245, "bond_order": 0.32, "charge": -0.66, "hydrogen_bonds_accepted": 0, "angle_from_the_leaving_atom": 89}, {"atoms": "In6–O18", "group": "OH₂", "length_ang": 2.339, "bond_order": 0.25, "charge": -0.74, "hydrogen_bonds_accepted": 0, "angle_from_the_leaving_atom": 85}], "imaginary_modes_counted_as_real_per_cm": ["46i"]}, {"point": "saddle 2", "what": "Between the two ends of its descents, In6–O14 forms.", "unstable_mode_per_cm": "80i", "that_mode_mostly_changes": ["In6–O14"], "free_energy_at_25_C_kJ_per_mol": {"ωB97M-V": -93.4, "PBE0-D3(BJ)": -75.6, "r²SCAN-D4": -94.5, "LC-ωPBE-D3(BJ)": -80.0, "ωB97M-V in C-PCM": -100.4}, "energy_without_thermal_terms_by_ωB97M-V_kJ_per_mol": -163.5, "centre": "In6", "centre's_charge": 1.56, "centre's_neighbours": [{"atoms": "In6–O5", "group": "OH(Zn), which leaves", "length_ang": 2.115, "bond_order": 0.46, "charge": -1.0, "hydrogen_bonds_accepted": 0}, {"atoms": "In6–O7", "group": "OH", "length_ang": 2.124, "bond_order": 0.44, "charge": -0.88, "hydrogen_bonds_accepted": 2, "angle_from_the_leaving_atom": 88}, {"atoms": "In6–O9", "group": "OH", "length_ang": 2.064, "bond_order": 0.59, "charge": -1.0, "hydrogen_bonds_accepted": 0, "angle_from_the_leaving_atom": 113}, {"atoms": "In6–O10", "group": "O(C)", "length_ang": 2.196, "bond_order": 0.34, "charge": -0.67, "hydrogen_bonds_accepted": 0, "angle_from_the_leaving_atom": 142}, {"atoms": "In6–O14", "group": "O(C)", "length_ang": 2.844, "bond_order": 0.08, "charge": -0.64, "hydrogen_bonds_accepted": 2, "angle_from_the_leaving_atom": 78}, {"atoms": "In6–O17", "group": "OH₂", "length_ang": 2.314, "bond_order": 0.25, "charge": -0.72, "hydrogen_bonds_accepted": 0, "angle_from_the_leaving_atom": 89}], "other_imaginary_modes_counted_as_real_per_cm": ["11i"]}, {"point": "intermediate 2", "what": "an intermediate with the bond whole, and a new group other than water on the metal", "molecules": "InZnC₂H₁₅O₁₃ + H₂O", "free_energy_at_25_C_kJ_per_mol": {"ωB97M-V": -124.9, "PBE0-D3(BJ)": -103.6, "r²SCAN-D4": -127.1, "LC-ωPBE-D3(BJ)": -110.2, "ωB97M-V in C-PCM": -135.6}, "energy_without_thermal_terms_by_ωB97M-V_kJ_per_mol": -201.3, "centre": "In6", "centre's_charge": 1.53, "centre's_neighbours": [{"atoms": "In6–O5", "group": "OH(Zn), which leaves", "length_ang": 2.141, "bond_order": 0.42, "charge": -1.01, "hydrogen_bonds_accepted": 0}, {"atoms": "In6–O7", "group": "OH", "length_ang": 2.135, "bond_order": 0.42, "charge": -0.9, "hydrogen_bonds_accepted": 2, "angle_from_the_leaving_atom": 94}, {"atoms": "In6–O8", "group": "OH₂", "length_ang": 2.375, "bond_order": 0.23, "charge": -0.73, "hydrogen_bonds_accepted": 0, "angle_from_the_leaving_atom": 85}, {"atoms": "In6–O9", "group": "OH", "length_ang": 2.126, "bond_order": 0.46, "charge": -0.95, "hydrogen_bonds_accepted": 1, "angle_from_the_leaving_atom": 91}, {"atoms": "In6–O10", "group": "O(C)", "length_ang": 2.215, "bond_order": 0.32, "charge": -0.67, "hydrogen_bonds_accepted": 0, "angle_from_the_leaving_atom": 167}, {"atoms": "In6–O14", "group": "O(C)", "length_ang": 2.219, "bond_order": 0.32, "charge": -0.67, "hydrogen_bonds_accepted": 0, "angle_from_the_leaving_atom": 95}]}, {"point": "saddle 3", "what": "Between the two ends of its descents, In6–O5 breaks and H31 moves from O8 to O5.", "unstable_mode_per_cm": "915i", "that_mode_mostly_changes": ["O8–H31", "O5–H31"], "free_energy_at_25_C_kJ_per_mol": {"ωB97M-V": -73.5, "PBE0-D3(BJ)": -60.1, "r²SCAN-D4": -83.1, "LC-ωPBE-D3(BJ)": -63.2, "ωB97M-V in C-PCM": -82.3}, "energy_without_thermal_terms_by_ωB97M-V_kJ_per_mol": -135.1, "centre": "In6", "centre's_charge": 1.56, "centre's_neighbours": [{"atoms": "In6–O5", "group": "OH₂(Zn), which leaves", "length_ang": 2.503, "bond_order": 0.16, "charge": -0.88, "hydrogen_bonds_accepted": 0}, {"atoms": "In6–O7", "group": "OH", "length_ang": 2.117, "bond_order": 0.44, "charge": -0.89, "hydrogen_bonds_accepted": 2, "angle_from_the_leaving_atom": 82}, {"atoms": "In6–O8", "group": "OH", "length_ang": 2.21, "bond_order": 0.35, "charge": -0.88, "hydrogen_bonds_accepted": 1, "angle_from_the_leaving_atom": 60}, {"atoms": "In6–O9", "group": "OH", "length_ang": 2.081, "bond_order": 0.56, "charge": -1.01, "hydrogen_bonds_accepted": 0, "angle_from_the_leaving_atom": 101}, {"atoms": "In6–O10", "group": "O(C)", "length_ang": 2.244, "bond_order": 0.28, "charge": -0.64, "hydrogen_bonds_accepted": 1, "angle_from_the_leaving_atom": 85}, {"atoms": "In6–O14", "group": "O(C)", "length_ang": 2.202, "bond_order": 0.34, "charge": -0.67, "hydrogen_bonds_accepted": 0, "angle_from_the_leaving_atom": 158}], "other_changing_bonds": [{"atoms": "O5–H31", "length_ang": 1.169, "bond_order": 0.46}, {"atoms": "O8–H31", "length_ang": 1.264, "bond_order": 0.38}]}, {"point": "the products' complex", "molecules": "InC₂H₅O₈²⁻ + ZnH₁₂O₆²⁺", "free_energy_at_25_C_kJ_per_mol": {"ωB97M-V": -104.3, "PBE0-D3(BJ)": -82.2, "r²SCAN-D4": -104.9, "LC-ωPBE-D3(BJ)": -91.0, "ωB97M-V in C-PCM": -106.3}, "energy_without_thermal_terms_by_ωB97M-V_kJ_per_mol": -156.5, "centre": "In6", "centre's_charge": 1.53, "centre's_neighbours": [{"atoms": "In6–O5", "group": "OH₂(Zn), which leaves", "length_ang": 3.856, "bond_order": 0, "charge": -0.86, "hydrogen_bonds_accepted": 0}, {"atoms": "In6–O7", "group": "OH", "length_ang": 2.127, "bond_order": 0.44, "charge": -0.94, "hydrogen_bonds_accepted": 1}, {"atoms": "In6–O8", "group": "OH", "length_ang": 2.098, "bond_order": 0.54, "charge": -1.02, "hydrogen_bonds_accepted": 0}, {"atoms": "In6–O9", "group": "OH", "length_ang": 2.138, "bond_order": 0.44, "charge": -0.94, "hydrogen_bonds_accepted": 1}, {"atoms": "In6–O10", "group": "O(C)", "length_ang": 2.246, "bond_order": 0.3, "charge": -0.67, "hydrogen_bonds_accepted": 0}, {"atoms": "In6–O14", "group": "O(C)", "length_ang": 2.25, "bond_order": 0.27, "charge": -0.64, "hydrogen_bonds_accepted": 1}, {"atoms": "In6–O18", "group": "OH₂", "length_ang": 2.387, "bond_order": 0.21, "charge": -0.72, "hydrogen_bonds_accepted": 0}], "imaginary_modes_counted_as_real_per_cm": ["104i"]}], "barrier": {"at_25_C_kJ_per_mol": {"ωB97M-V": 51.4, "PBE0-D3(BJ)": 43.5, "r²SCAN-D4": 44.0, "LC-ωPBE-D3(BJ)": 47.0, "ωB97M-V in C-PCM": 53.3}, "range_over_the_methods_kJ_per_mol": 9.8, "that_range_as_percent_of_ωB97M-V's_barrier": 19, "by_ωB97M-V_it_runs": "from intermediate 2 to saddle 3", "its_parts_by_ωB97M-V_kJ_per_mol": {"energy_in_a_vacuum": 25.7, "the_continuum": 40.5, "zero_point_energy": -13.2, "thermal_enthalpy": 0.3, "minus_T_times_entropy": -1.9}, "the_same_rise_by_the_structures'_B3LYP-D4_kJ_per_mol": 46.1}, "rates": [{"celsius": 25, "barrier_by_ωB97M-V_kJ_per_mol": 51.4, "log10_of_the_rate_per_second_with_1_mol_per_L_of_etchant": {"ωB97M-V": 3.8, "PBE0-D3(BJ)": 5.2, "r²SCAN-D4": 5.1, "LC-ωPBE-D3(BJ)": 4.6, "ωB97M-V in C-PCM": 3.5}}, {"celsius": 80, "barrier_by_ωB97M-V_kJ_per_mol": 51.4, "log10_of_the_rate_per_second_with_1_mol_per_L_of_etchant": {"ωB97M-V": 5.3, "PBE0-D3(BJ)": 6.4, "r²SCAN-D4": 6.4, "LC-ωPBE-D3(BJ)": 5.9, "ωB97M-V in C-PCM": 5.0}}], "net_reaction": {"about": "That bond's reaction with the neutral reagent, between separate molecules in the continuum with no explicit water, each at 1 mol/L but for water, which is pure. The form of [OH][Zn](<-[OH2])(<-[OH2])[O][In]([OH])([OH])<-[OH2] that is used has OH(In) and OH(In)(Zn) in place of the named form's O(In)(Zn) and OH₂(In), since none was found that is clearly lower by ωB97M-V. Against eight measured equilibria, ωB97M-V's net reactions are 28 kJ/mol (109%) too favourable for the four in which HF replaces a borate's OH, and 6 (47%) off on average for the rest.", "smiles": "O=C(O)C(=O)O + [OH][Zn](<-[OH2])(<-[OH2])[O][In]([OH])([OH])<-[OH2] >> O=C(O)C(=O)[O][In]([OH])([OH])<-[OH2] + [OH][Zn]([OH])(<-[OH2])<-[OH2]", "free_energy_at_25_C_kJ_per_mol": {"ωB97M-V": 17.1, "PBE0-D3(BJ)": 20.3, "r²SCAN-D4": 21.3, "LC-ωPBE-D3(BJ)": 19.9, "CCSD(T)": 14.4, "ωB97M-V in C-PCM": 39.6}, "energy_without_thermal_terms_by_ωB97M-V_kJ_per_mol": 37.2}, "other_saddles_or_held_points": {"about": "These are the structures' own B3LYP-D4 energies, with no thermal terms, above the reactants' complex. None is on the paths above.", "list": [{"between": ["intermediate 2", "an intermediate with the bond whole, and a new group other than water on the metal"], "is_a_saddle": true, "energy_kJ_per_mol": 7.1, "changing_bonds_ang": ["O–H 1.06", "O–H 1.17", "O–H 1.26", "O–H 1.45"]}, {"between": ["the products' complex", "an intermediate with the bond whole, and a new group other than water on the metal"], "is_a_saddle": true, "energy_kJ_per_mol": 9.9, "changing_bonds_ang": ["O–In 3.22"]}]}, "starts_in_the_search": 7206, "doubts": ["Some of these results are doubtful; see the notes after them."], "series": ["In(OH)₂(H₂O) bound to a metal through O, in which what changes is the group that leaves", "In(OH)₂(H₂O)–OZn(OH)(H₂O)₂ with each etchant"], "structures_ang": {"the separate cluster": ["O -0.963 1.696 3.061", "Zn -0.475 0.694 1.532", "O 1.407 -0.132 1.733", "O -1.546 -1.022 1.121", "O -0.326 1.356 -0.344", "In 0.447 -0.054 -1.745", "O 0.834 0.687 -3.608", "O 2.078 -0.802 -0.687", "O -1.106 -1.399 -1.400", "H -1.782 2.187 2.902", "H 1.758 -0.433 0.825", "H 1.451 -0.904 2.319", "H 0.118 2.216 -0.406", "H -2.498 -0.946 1.291", "H -0.008 0.839 -4.066", "H 2.913 -0.426 -1.006", "H -1.442 -1.255 0.132", "H -0.860 -2.301 -1.656"], "the reactants' complex": ["O -0.248 -3.266 -1.902", "Zn 0.887 -1.619 -1.659", "O -0.225 -0.508 -2.989", "O 2.766 -1.295 -1.891", "O 0.624 -1.157 0.247", "In 1.106 0.755 1.027", "O 1.553 2.631 1.811", "O 2.956 0.612 -0.214", "O 2.265 -0.293 2.707", "O -4.660 -1.626 -1.304", "C -3.418 -1.763 -1.284", "O -2.768 -2.720 -1.804", "C -2.614 -0.665 -0.561", "O -2.512 -0.744 0.686", "O -2.119 0.250 -1.290", "O -0.812 3.229 2.904", "O -0.799 0.598 2.226", "O -0.096 1.766 -0.585", "H -0.081 -3.963 -1.248", "H 0.229 0.293 -3.295", "H -1.035 -0.193 -2.502", "H 3.001 -1.065 -2.801", "H 2.935 -0.128 -0.947", "H 2.289 2.575 2.439", "H 3.174 1.445 -0.662", "H 2.178 -1.261 2.674", "H 1.973 -0.036 3.598", "H -1.271 3.860 2.330", "H -1.236 -3.024 -1.820", "H 0.109 3.143 2.522", "H -0.249 -1.437 0.563", "H -1.063 1.519 2.480", "H -1.516 0.206 1.650", "H -0.928 1.234 -0.790", "H -0.395 2.649 -0.315"], "saddle 1": ["O 2.669 0.321 2.748", "Zn 1.029 -0.608 1.675", "O 1.090 -2.018 3.320", "O -0.414 0.507 2.755", "O 1.099 0.749 0.148", "In 0.468 0.282 -1.821", "O 0.787 -1.787 -1.473", "O 1.913 0.742 -3.243", "O -0.261 2.394 -2.050", "O -2.403 1.330 1.198", "C -2.470 1.055 -0.020", "O -1.846 0.110 -0.601", "C -3.389 1.927 -0.906", "O -4.612 1.910 -0.661", "O -2.817 2.596 -1.820", "O 2.448 -1.784 0.551", "O -0.559 -1.802 0.822", "O -1.281 -0.264 -3.202", "H 3.120 0.990 2.208", "H 1.983 -2.318 3.555", "H 0.588 -2.828 3.135", "H -1.184 0.767 2.169", "H -0.799 0.006 3.491", "H 0.812 -2.304 -2.291", "H 2.442 -0.049 -3.426", "H -1.277 2.485 -1.977", "H -0.015 2.757 -2.916", "H 2.577 -2.672 0.918", "H 2.386 0.793 3.548", "H 1.962 -1.913 -0.319", "H 0.743 1.607 0.420", "H -0.147 -2.103 -0.029", "H -1.187 -1.117 0.480", "H -1.469 0.421 -3.865", "H -1.986 -0.183 -2.522"], "intermediate 1": ["O 2.507 0.447 2.255", "Zn 0.784 -0.571 1.421", "O 1.053 -1.849 3.156", "O -0.613 0.583 2.579", "O 0.712 0.749 -0.120", "In -0.037 0.272 -2.068", "O 0.233 -1.797 -1.629", "O -0.545 0.040 -4.072", "O 2.172 0.666 -2.719", "O -2.339 2.350 -0.430", "C -2.595 1.126 -0.423", "O -2.117 0.259 -1.224", "C -3.542 0.574 0.663", "O -2.992 -0.194 1.514", "O -4.739 0.913 0.633", "O 2.039 -1.869 0.238", "O -0.835 -1.842 0.815", "O -0.405 2.575 -2.249", "H 2.598 1.350 1.911", "H 1.893 -2.335 3.151", "H 0.367 -2.535 3.199", "H -1.526 0.364 2.257", "H -0.608 0.365 3.524", "H 0.114 -2.372 -2.398", "H -0.866 0.885 -4.422", "H 2.417 0.188 -3.529", "H 2.812 0.382 -2.045", "H 1.486 -1.943 -0.602", "H 2.502 0.540 3.221", "H 2.858 -1.420 -0.023", "H 0.332 1.588 0.174", "H -0.664 -1.954 -0.158", "H -1.670 -1.329 0.907", "H 0.346 3.103 -1.933", "H -1.132 2.691 -1.571"], "saddle 2": ["O 3.018 1.864 -0.047", "Zn -0.150 0.259 1.663", "O -1.187 1.482 3.161", "O -0.714 1.741 0.256", "O 0.829 -0.987 0.366", "In 0.819 -0.910 -1.747", "O 1.008 1.202 -1.614", "O 0.261 -1.059 3.365", "O 2.528 -1.707 -2.584", "O -0.515 -0.623 -3.467", "C -1.723 -0.193 -3.374", "O -2.424 0.146 -4.334", "C -2.309 -0.116 -1.934", "O -1.961 -1.068 -1.166", "O -3.018 0.856 -1.623", "O -1.989 -0.794 1.440", "O -0.174 -2.999 -1.778", "O 1.640 1.292 2.157", "H 3.737 1.231 -0.190", "H -0.870 1.338 4.067", "H -1.103 2.437 3.010", "H -1.604 1.585 -0.108", "H -0.088 1.627 -0.531", "H 0.911 1.627 -2.479", "H 1.204 -1.269 3.460", "H 2.313 1.623 -0.719", "H 3.157 -0.993 -2.766", "H 0.748 -1.903 0.671", "H -2.106 -0.904 0.450", "H -2.750 -0.275 1.743", "H -0.182 -1.919 3.285", "H 0.097 -3.571 -1.041", "H -1.074 -2.672 -1.552", "H 1.471 2.134 2.607", "H 2.196 1.518 1.355"], "intermediate 2": ["O -0.724 0.922 2.725", "Zn 0.145 -0.844 1.833", "O 1.933 0.299 1.496", "O 1.034 -2.504 0.844", "O -0.925 -0.501 0.142", "In 0.078 0.111 -1.648", "O 1.268 1.576 -0.650", "O -1.551 1.839 -1.706", "O 1.438 -1.517 -1.504", "O 0.644 0.798 -3.676", "C -0.054 0.347 -4.650", "O 0.124 0.622 -5.842", "C -1.224 -0.634 -4.264", "O -1.360 -0.881 -3.016", "O -1.931 -1.101 -5.165", "O 1.094 -1.380 3.707", "O -0.624 2.766 0.731", "O -1.457 -2.113 2.626", "H -0.222 1.241 3.491", "H 2.685 -0.285 1.315", "H 1.795 0.834 0.646", "H 1.887 -2.764 1.223", "H 1.232 -2.184 -0.110", "H 1.910 2.017 -1.224", "H -1.478 2.303 -0.839", "H -0.699 1.663 2.062", "H 1.293 -2.146 -2.226", "H -1.662 0.098 0.328", "H 1.653 -0.675 4.073", "H 0.496 -1.632 4.429", "H -2.457 1.493 -1.749", "H -0.493 3.703 0.940", "H 0.201 2.463 0.243", "H -2.183 -2.178 1.984", "H -1.866 -1.762 3.433"], "saddle 3": ["O 1.726 -0.211 2.831", "Zn 1.111 1.306 -0.602", "O -0.331 1.781 0.874", "O -0.449 1.251 -2.043", "O 1.054 -0.753 -0.381", "In -1.012 -1.894 0.453", "O -0.805 -0.491 2.025", "O -0.187 -2.416 -1.530", "O -0.202 -3.607 1.313", "O -2.122 -0.380 -0.777", "C -3.390 -0.539 -0.890", "O -4.146 0.194 -1.530", "C -3.977 -1.785 -0.134", "O -3.126 -2.512 0.491", "O -5.192 -1.992 -0.182", "O 2.590 1.072 -2.169", "O 2.579 1.458 0.930", "O 1.375 3.420 -1.007", "H 0.761 -0.348 2.608", "H -0.604 0.936 1.361", "H -1.511 -0.567 2.683", "H -1.163 0.669 -1.664", "H -0.177 0.829 -2.872", "H 0.637 3.801 -1.510", "H 0.228 -3.292 -1.516", "H 1.733 0.169 3.722", "H -0.294 -3.547 2.276", "H 3.456 1.162 0.641", "H 1.433 3.957 -0.200", "H 3.258 1.776 -2.208", "H 0.650 -1.559 -1.125", "H 2.319 0.848 1.680", "H -1.144 2.131 0.480", "H 3.091 0.243 -2.110", "H 1.829 -1.107 0.080"], "the products' complex": ["O 1.493 -1.030 -0.738", "Zn 2.025 0.254 0.807", "O 2.788 1.472 2.429", "O 0.396 -0.242 2.046", "O 1.128 1.961 0.024", "In -2.142 0.324 -1.199", "O -1.415 1.884 0.052", "O -3.250 1.339 -2.663", "O -0.346 -0.156 -2.256", "O -3.005 -1.690 -1.690", "C -2.704 -2.672 -0.932", "O -3.061 -3.846 -1.094", "C -1.803 -2.326 0.307", "O -1.532 -1.080 0.450", "O -1.416 -3.229 1.052", "O 3.124 -1.359 1.763", "O 3.867 0.681 -0.258", "O -4.138 0.445 0.105", "H 1.182 -1.888 -0.413", "H 2.940 2.399 2.184", "H -1.780 2.732 -0.238", "H -0.373 -0.577 1.501", "H 0.058 0.517 2.545", "H -4.529 1.334 0.111", "H 4.178 1.597 -0.168", "H 0.741 -0.669 -1.355", "H -0.020 0.625 -2.725", "H 1.397 2.122 -0.893", "H -4.833 -0.134 -0.249", "H 3.662 -1.885 1.149", "H -2.688 1.463 -3.443", "H 3.790 0.531 -1.215", "H 3.633 1.160 2.791", "H 2.538 -1.999 2.199", "H 0.093 1.944 0.017"]}, "notes_on_the_results": {"doubts": ["For the products' complex: a further imaginary mode of 104i cm⁻¹ remained, though it was pushed along that mode and relaxed again."]}, "run_times": ["search by a learned potential (OrbMol-v2) plus a model of solvation (35 atoms): 865 s on 32 vCPUs (AMD EPYC).", "convergence of saddles, with the descents to their ends, by B3LYP-D4 in C-PCM water, in PySCF, 12 runs (35 atoms): 904 to 1,903 s each on 16 vCPUs (AMD EPYC, Intel Xeon).", "relaxation of the lowest candidates by B3LYP-D4 in C-PCM water, in PySCF, 14 runs (35 atoms): 545 to 2,391 s each on 16 vCPUs (AMD EPYC, Intel Xeon).", "search by a learned potential (OrbMol-v2) plus a model of solvation, 9 runs (11 to 35 atoms): 84 to 3,029 s each on 16 vCPUs (AMD EPYC, Intel Xeon).", "vibrations by B3LYP-D4 in C-PCM water, in PySCF, 16 runs (35 atoms): 813 to 1,604 s each on 32 vCPUs (AMD EPYC, Intel Xeon).", "def2-TZVPD single points in PySCF, in four functionals in SMD water, and in ωB97M-V also in C-PCM and a vacuum, 17 runs (35 atoms): 779 to 1,409 s each on 16 vCPUs (AMD EPYC, Intel Xeon).", "relaxation of the lowest candidates by B3LYP-D4 in C-PCM water, in PySCF, 2 runs (15 to 18 atoms): 344 to 431 s each on 8 vCPUs (AMD EPYC, Intel Xeon).", "vibrations by B3LYP-D4 in C-PCM water, in PySCF, 4 runs (15 to 18 atoms): 163 to 409 s each on 16 vCPUs (AMD EPYC).", "relaxation of the lowest candidates by B3LYP-D4 in C-PCM water, in PySCF, 5 runs (8 to 17 atoms): 131 to 302 s each on 4 vCPUs (AMD EPYC).", "def2-TZVPD single points in PySCF, in four functionals in SMD water, and in ωB97M-V also in C-PCM and a vacuum, 6 runs (8 to 18 atoms): 79 to 536 s each on 4 vCPUs (AMD EPYC, Intel Xeon).", "search by a learned potential (OrbMol-v2) plus a model of solvation (8 atoms): 61 s on 4 vCPUs (AMD EPYC).", "vibrations by B3LYP-D4 in C-PCM water, in PySCF, 2 runs (8 to 11 atoms): 72 to 200 s each on 4 vCPUs (AMD EPYC)."]}